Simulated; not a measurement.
{"formula": "Er2Co12P7", "space_group": "P-6", "property": "relaxed structure and formation energy", "method": {"name": "r²SCAN", "program": "our DFT code", "known_error": "On magnetic metals in our tests, it missed measured formation enthalpies by 0.08 eV per atom and volumes by 2% on average. Its competing phases and elements may have used any of our builds. Put on one zero, their energies agreed within 0.13 meV per atom in nine of ten, but about one magnetic run in fifty ended in another state."}, "notes": ["A learned potential took the relaxation's first steps, and DFT finished it. No distortion of lower symmetry was looked for, except any that an order of spins or orbitals brings, so the crystal may be unstable against one.", "The hull is built from a list of measured and predicted phases of these elements, in the same method. Most of those were relaxed by a learned potential and then loosely by DFT, which in a few left the potential's cell as it was.", "The states at the Fermi level are averaged over about 0.1 eV.", "A label such as Er1 counts that element's sites, in the structure's order.", "Our list of phases has no other structure of this formula, so none was compared.", "Er is calculated as trivalent, with its 4f electrons held in the core, so their moment and levels are left out. Its PAW file is pslibrary's, regenerated with an added f projector that was set by agreement with VASP.", "Holding 4f in the core leaves false steps in formation energy from one lanthanide to the next. The energy above the hull mostly cancels these steps. r²SCAN puts the magnetic metals Cr, Fe and Co too low in energy beside many of their compounds, so one that has been made can seem unstable, most of all where that element is among its competing phases. In our tests, the formation energies of CoSb, Co₂P, Zr₂Co, HfCo₂, FeGe, FeSi and Cr₃Si lay about 0.1 to 0.2 eV per atom above measured ones, but those of Pt's alloys with Cr or Fe (CrPt₃, FePt, FePt₃ and Fe₃Pt) lay about as far below. A frozen 4f shell overstates the lanthanides' contraction.", "r²SCAN can give a metal moments that are too large, or that the real one lacks, and can choose the wrong order."], "structure": {"cell": {"a": 8.901, "c": 3.573}, "sites": [["Er", "1a", 0, 0, 0], ["Er", "1d", "1/3", "2/3", 0.5], ["Co", "3j", 0.0993, 0.3933, 0], ["Co", "3j", 0.3937, 0.2144, 0], ["Co", "3k", 0.0489, 0.7668, 0.5], ["Co", "3k", 0.5385, 0.1061, 0.5], ["P", "1e", "2/3", "1/3", 0], ["P", "3j", 0.0761, 0.6299, 0], ["P", "3k", 0.2623, 0.0412, 0.5]], "relaxed_in": "r²SCAN", "before_relaxation": {"source": "a calculated one from the Materials Project", "space_group": "P-6", "cell": {"a": 8.911, "c": 3.565}, "sites": [["Er", "1a", 0, 0, 0], ["Er", "1d", "1/3", "2/3", 0.5], ["Co", "3j", 0.0997, 0.3933, 0], ["Co", "3j", 0.3938, 0.2141, 0], ["Co", "3k", 0.0487, 0.767, 0.5], ["Co", "3k", 0.5375, 0.104, 0.5], ["P", "1e", "2/3", "1/3", 0], ["P", "3j", 0.0756, 0.6295, 0], ["P", "3k", 0.2623, 0.041, 0.5]]}}, "values": {"formation_energy_eV_per_atom": -0.744, "energy_above_hull_meV_per_atom": 1, "band_gap_eV": 0.0, "states_at_fermi_level_per_eV_per_atom": 0.39, "unenhanced_sommerfeld_coefficient_mJ_per_K2_per_mol_of_atoms": 0.92, "density_g_per_cm3": 8.52, "volume_Å3_per_atom": 11.68, "magnetic_order_without_4f_moments": "ferromagnetic", "kind_of_order_is_decided_in_this_method": true, "net_moment_without_4f_moments_μB_per_formula_unit": 6.63, "dimensions_of_bonding": 3, "is_polar": false, "nearest_neighbours_Å": {"Co–P": 2.11, "Er–P": 2.79}, "neighbours": {"Er1 and Er2": "6 P at 2.79 to 2.81 Å, 12 Co at 2.90 to 3.39 Å and 2 Er at 3.57 Å [ErP₆ trigonal prism; 3 more P at 3.68 to 3.69 Å]", "Co1 and Co3": "4 P at 2.21 to 2.28 Å, 5 Co at 2.47 to 2.70 Å and 3 Er at 2.90 to 3.15 Å [CoP₄ tetrahedron, angles 103 to 114°]", "Co2": "4 P (1 at 2.11, 1 at 2.18 and 2 at 2.27 Å), 7 Co (1 at 2.47, 2 at 2.54 and 4 at 2.65 Å) and 1 Er at 3.04 Å [CoP₄ tetrahedron, angles 99 to 114°]", "Co4": "5 P (1 at 2.23, 2 at 2.46 and 2 at 2.51 Å) and 7 Co (1 at 2.58, 4 at 2.65 and 2 at 2.70 Å)", "P1": "9 Co (3 at 2.11 and 6 at 2.51 Å)", "P2": "7 Co at 2.18 to 2.46 Å and 2 Er at 2.79 Å", "P3": "7 Co at 2.22 to 2.28 Å and 2 Er at 2.81 Å"}, "lowest_mixture_of_other_formulas": [{"formula": "ErCo5P3", "space_group": "Pnma", "share_of_atoms": 0.857, "formation_energy_eV_per_atom": -0.793, "structure_is_from": "the Materials Project"}, {"formula": "Co2P", "space_group": "Fm-3m", "share_of_atoms": 0.143, "formation_energy_eV_per_atom": -0.455, "structure_is_by_analogy": true}], "energy_above_that_mixture_meV_per_atom": 1}, "notes_on_the_results": {"notes": ["Through its 6 P, each Er shares faces with 2 Er, edges with 12 Co, and corners with 18 Co. Through their 4 P, Co1 and Co3 each share edges with 3 Er and 5 Co, and corners with 2 Er and 14 Co (Co–P–Co 103 to 146°). Through its 4 P, Co2 shares edges with 1 Er and 7 Co, and corners with 4 Er and 12 Co (Co–P–Co 104 to 146°). Through its 5 P, Co4 shares edges with 1 Er and 11 Co, and corners with 4 Er and 12 Co (Co–P–Co 113 to 139°).", "The formation energy is relative to hcp Er (taken without spin, though weak 5d moments would lower that metal by about 20 meV per atom in r²SCAN with 4f frozen), ferromagnetic fcc Co (lower in r²SCAN than its usual form) and black P (measured enthalpies usually start from red P or else from white P, which lies higher).", "The Co₂P in the mixture lies 50 meV per atom below a measured form, which is in space group Pnma (COD 9009202).", "The relaxed crystal is itself among the listed phases, one from the Materials Project, and the Materials Project or the COD lists a sample in its space group."]}, "run_times": {"relaxation_and_ground_state": ["The learned potential PET-OMat, first guess at the structure, which DFT may not use (21 atoms): 7 s on 4 vCPUs (AMD EPYC).", "Our DFT code, r²SCAN single point (21 atoms, 63 k-points, spin-polarised): 41 s on 4 vCPUs (AMD EPYC).", "Our DFT code, r²SCAN single point, 17 runs: from 10 s (21 atoms, 275 k-points, light settings) to 10 min (42 atoms, 216 k-points, spin-polarised, light settings) on 16 vCPUs, summing to 27 min.", "Our DFT code, r²SCAN relaxation, 2 runs (spin-polarised): 55 s (21 atoms, 275 k-points, 7 steps) and 3.4 min (42 atoms, 84 k-points, 6 steps) on 16 vCPUs (AMD EPYC).", "Our DFT code, r²SCAN single point with band energies (21 atoms, 504 k-points, bands at 132 k-points, spin-polarised): 82 s on 16 vCPUs (AMD EPYC).", "Together these used 8.8 vCPU-hours."]}}